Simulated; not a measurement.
{"property": "capture of carriers at a defect's level", "host": "α-quartz SiO₂", "formula": "SiO2", "space_group": "P3_221", "defect": "Ga on a site of Si next to N on a site of O", "symbol": "Ga_Si–N_O", "level": "(+3/+2)", "method": "Every value is calculated by DFT, and not measured, in our plane-wave PAW DFT code. Each is under its method's name: the screened hybrid HSE06; DD-r²SCAN, which is r²SCAN with a share of 1/ε∞ = 0.417 of unscreened exact exchange; the middle-range hybrid HISS; or plain r²SCAN, whose gap is too narrow. The cell has 144 sites, on r²SCAN's lattice, with one mean-value k-point and smooth cutoffs centred on 510 eV (HSE06 and HISS) and 540 eV (DD-r²SCAN and r²SCAN). Each charge's start came from a search of many sites, shapes and spins in r²SCAN and HSE06, on an earlier build. HSE06 relaxed those starts. To find two states that a downhill path joins, one charge's structure is then given the other charge and relaxed. Each method relaxed both states at those spins, and followed each along the line through the minima, with closed shells kept unpolarised. Lower electronic states were searched for at both minima's structures, and not at the other points. The points take a looser SCF tolerance than the default, which moved a test's energy by under 0.2 meV. Where the carrier leaves its orbital on the defect, the difference of the two curves is extended as a straight line. Levels have Kumagai and Oba's correction (Phys. Rev. B 89, 195205), and count from that method's own band edges. The ions beyond the cell are added, as a second vibration that a point charge displaces, to the relaxation energies, Huang–Rhys factors, light, barriers and cross-sections. Cross-sections follow Alkauskas, Yan and Van de Walle (Phys. Rev. B 90, 075202), on each method's anharmonic curves. All take HSE06's electron–phonon coupling with the bands within 26 meV of the edge, uncorrected for the cell's charge, and a point charge's Sommerfeld factor at HSE06's harmonic mean mass. That analysis is by our own code. There is no spin–orbit coupling, dispersion term, vibrational entropy or narrowing of the gap by vibrations.", "lab_check": {"result": "This kind missed most of the marks that were set before it was compared with measurements. Only its levels passed. The figures are HSE06's, mostly for Si, Ge and GaN, and no gate oxide or silicon nitride was checked.", "levels": "Passed in HSE06 and DD-r²SCAN, and missed in the other two. 55 of 57 were found, and missed by 0.13 eV on average (10% of the gap), and by up to 0.67. DD-r²SCAN's missed by 0.13, HISS's by 0.18 and r²SCAN's by 0.28. Differences within a host missed by 0.14 eV, which is 90% of their mean size, though those over 0.2 eV had the right sign in 93% of pairs. The only three in oxides (Ga₂O₃ and ZnO) were all about 0.4 eV too shallow (34 to 71% of their depth). HSE06's gaps of GaN and AlN are 8% too narrow, and the other hybrids' 5 to 16% too wide. Oxides' gaps may be further off.", "relaxation_energies": "Missed. 20 were too large by 0.17 eV on average (53% of the measured mean), as an offset and not a factor, and the other hybrids' were larger still. In GaN about 0.07 eV of that comes from how the measured ones are defined. Changes within a host were good to 28%, and those over 0.1 eV had the right sign in 96% of pairs. Ten phonon energies were 37% too low, largely as they leave out the ions beyond the cell.", "light": "Missed. All 16 energies were too low, by 0.45 eV on average (17%; DD-r²SCAN's missed by 12% and HISS's by 11%) and by up to 1.3 in ZnO, though changes over 0.2 eV within a host all had the right sign. Ten widths in GaN were within 11% on average, but their order was unreliable.", "cross_sections": "Missed badly. 30 of 44 got a value. The 16 that release under three times their relaxation energy were off by a median factor of 10, and by up to 10⁵. The other 14 were off by a median factor of about 6,000, and by up to 10¹⁰ or more, nearly all too low, as were all 7 at attractive centres.", "barriers": "Missed. The cross-sections' own had a value for only 11, which missed by 0.02 eV on average, or as much as their size. Of the 16 classical barriers on the curves, 8 were under 0.1 eV, and the rest were 0.12 to 2.3 eV. So a high barrier or a small cross-section here doesn't show that the real capture is slow."}, "known_error": "A random sample, of 69 levels of 25 defects, was repeated in HSE06 in a cell about twice as large, at one k-point. In gaps over 2 eV the levels moved by 0.3% of the gap on average, the relaxation energies by 1.5% of their mean and the barriers by 5% of theirs. In narrower gaps those were 1.3%, 7% and 27%, the last mostly in a few cases. Cross-sections typically moved under twofold, but at worst by over 10⁵ (in Ge). By the later, fuller set of those repeats, about one in nine distances between the minima, and one in seven Huang–Rhys factors, moved by 10% or more. Searching 26 crossings in all coordinates changed their barriers by about 20% of their mean, and lowered 5 by over 0.1 eV. In a small cell, VASP's HSE06 repeated 172 sums of the two relaxation energies to 0.3% of their mean in the wider gaps, and to 0.5% in the narrower. In one more it ended in another electronic state, and was 55% higher. A barrier that rests on an extended curve is rough. Searching 61 defects again, with three times the random moves, found a lower state at 7 of their 183 stable charges (4%).", "definitions": "Q is the mass-weighted distance along the straight line from the higher charge's minimum (x = 0) to the lower's (x = 1). A charge's relaxation energy is its energy at the other's structure above its own minimum. Its phonon energy is from the cell's curvature along Q about that minimum, and its Huang–Rhys factor counts the phonons in its relaxation. A barrier on the curves is the least classical energy at which the two states meet, with the carrier at its band's edge. Tunnelling or a crossing off the line can make a real activation energy far lower, and a repulsive centre's field adds to it. Marcus's is (released − λ)²/4λ, for the mean relaxation energy λ, where the two are within twofold. A capture is inverted if it releases more than the final charge's relaxation energy. Light's energies are vertical ones, between the level and that band's edge. They're given where they lie in the gap and both charges keep the carrier on the defect, and don't show that it glows. A width is at half height, for a Gaussian. It takes one vibration along the line for all those in the cell, and so is narrower than they would give wherever soft and stiff ones both take part. A cross-section is for direct capture by many phonons alone, into one final structure, and is the coefficient over √(3kT/m), with the density-of-states mass. It leaves out capture through excited or hydrogen-like states, other vibrations, Auger capture and light, so a real one can be far larger. The carrier is taken to be in its band, though many oxides trap holes by themselves. A host's atom between the sites, with an empty site beside it, has sometimes just swung aside by about 1 Å, with its bonds whole. A small v is a vacancy.", "notes_with_values_in_HSE06_unless_they_name_another_method": ["Some of these results are doubtful; see the notes after them."], "band_gap_eV": {"HSE06": 7.82, "DD-r²SCAN": 10.58, "HISS": 8.97, "r²SCAN": 6.61}, "level_above_valence_band_eV": {"HSE06": 0.86, "DD-r²SCAN": 2.37, "HISS": 1.41, "r²SCAN": -0.03}, "distance_between_the_minima_u½Å": {"HSE06": 9.03, "DD-r²SCAN": 9.42, "HISS": 9.22, "r²SCAN": 8.97}, "longest_move_of_an_atom_Å": {"HSE06": 0.84, "DD-r²SCAN": 0.84, "HISS": 0.84, "r²SCAN": 0.84}, "part_of_each_relaxation_energy_from_ions_beyond_the_cell_eV": 0.33, "states": [{"charge": 3, "net_spin_μB": 1, "structure_in_HSE06": "One Ga lies between the sites, with 4 O at 1.74 to 2.00 Å. One N lies between the sites, with 1 O at 1.15 Å. A 2-fold site of O is empty, 3.29 Å from the Ga and 1.49 Å from the N. A 4-fold site of Si is empty, 2.09 Å from the Ga and 1.31 Å from the N. The two empty sites are 1.62 Å apart. Those two atoms are 3.38 Å apart.", "relaxation_is_a_rough_one_from_an_extended_curve_in": "HSE06, HISS and r²SCAN", "relaxation_energy_eV": {"HSE06": 2.72, "DD-r²SCAN": 3.33, "HISS": 3.13, "r²SCAN": 2.25}, "phonon_energy_meV": {"HSE06": 18, "DD-r²SCAN": 18, "HISS": 18, "r²SCAN": 18}, "Huang_Rhys_factor": {"HSE06": 140.0, "DD-r²SCAN": 170.0, "HISS": 160.0, "r²SCAN": 110.0}}, {"charge": 2, "net_spin_μB": 2, "structure_in_HSE06": "One Ga lies between the sites, with 4 O at 1.74 to 2.02 Å. One N lies 0.93 Å from a 2-fold site of O, with 1 O at 1.24 Å and 1 Si at 1.95 Å. A 4-fold site of Si is empty, 2.17 Å from the Ga and 1.51 Å from the N. Those two atoms are 3.62 Å apart.", "relaxation_energy_eV": {"HSE06": 2.61, "DD-r²SCAN": 2.58, "HISS": 2.68, "r²SCAN": 2.49}, "phonon_energy_meV": {"HSE06": 38, "DD-r²SCAN": 35, "HISS": 37, "r²SCAN": 38}, "Huang_Rhys_factor": {"HSE06": 63.0, "DD-r²SCAN": 67.0, "HISS": 66.0, "r²SCAN": 59.0}}], "electron_capture": {"reaction": "Ga_Si–N_O(+3) + e⁻ → Ga_Si–N_O(+2)", "centre": "attractive", "energy_released_eV": {"HSE06": 6.97, "DD-r²SCAN": 8.21, "HISS": 7.57, "r²SCAN": 6.64}, "barrier_rests_on_an_extended_curve_in": "DD-r²SCAN and HISS", "barrier_on_the_curves_eV": {"HSE06": "not found, as the level stops moving", "DD-r²SCAN": "over 2.5", "HISS": "over 2.5", "r²SCAN": "not found, as the level stops moving"}, "Marcus's_barrier_eV": {"HSE06": 1.74, "DD-r²SCAN": 2.34, "HISS": 1.87, "r²SCAN": 1.92}, "emitted_light_eV": {"HSE06": 4.36, "DD-r²SCAN": 5.63, "HISS": 4.88, "r²SCAN": 4.15}, "its_width_at_0_K_eV": {"HSE06": 0.55, "DD-r²SCAN": 0.55, "HISS": 0.55, "r²SCAN": 0.55}, "doubts_on_the_cross_section": "The coupling along the line is very weak, as it is where symmetry forbids it, so other vibrations, or a band just past the edge, may carry the capture. An attractive centre often captures much faster through its hydrogen-like states.", "direct_multiphonon_cross_section_at_300_K_cm²": {"DD-r²SCAN": "under 1e-24", "HISS": "under 1e-24"}, "in_HSE06": {"coupling_eV_per_u½Å": 0.0021, "coupling_taken_at": "Ga_Si–N_O(+3)", "Sommerfeld_factor_at_300_K": 76.0}}, "hole_capture": {"reaction": "Ga_Si–N_O(+2) + h⁺ → Ga_Si–N_O(+3)", "centre": "repulsive", "energy_released_eV": {"HSE06": 0.86, "DD-r²SCAN": 2.37, "HISS": 1.41, "r²SCAN": -0.03}, "Marcus's_barrier_eV": {"HSE06": 0.31, "DD-r²SCAN": 0.03, "HISS": 0.19, "r²SCAN": 0.61}, "absorbed_light_that_frees_the_carrier_eV": {"HSE06": 3.47, "DD-r²SCAN": 4.95, "HISS": 4.09, "r²SCAN": 2.46}, "no_cross_section": "No usable electron–phonon coupling was obtained."}, "agreement_between_methods": {"the_level_lies": {"in the gap's lower half": "HSE06, DD-r²SCAN and HISS", "outside the gap": "r²SCAN"}, "the_lower_barrier_on_the_curves_is": {"the hole's": "DD-r²SCAN and HISS"}, "the_electron's_capture_is": {"inverted": "HSE06, DD-r²SCAN, HISS and r²SCAN"}, "the_hole's_capture_is": {"not inverted": "HSE06, DD-r²SCAN, HISS and r²SCAN"}, "range_of_λ_among_the_hybrids_as_percent_of_its_mean": 10}, "atoms_in_HSE06": {"orbital_that_takes_the_carrier": "By Löwdin's projections at x = 0.43 and one k-point, which can make like atoms differ, it has 63% on N1 (mostly p) and 30% on O1 (mostly p), and 0% on the half of the atoms that is furthest from the defect.", "bonds_and_near_distances_that_change_most_Å_from_+3_to_+2": ["Si1–N1 3.476 → 1.951", "Si2–O1 1.966 → 1.866", "N1–O1 1.152 → 1.241", "Si1–O6 1.540 → 1.587", "Si2–O8 1.559 → 1.590", "O7–Si1 1.559 → 1.589"], "columns": "atom | place at x = 0, in Å from the defect's middle | move to x = 1, in Å | moments at x = 0 and 1, in μB | Bader charges likewise", "nearest_atoms": ["Ga1 | 1.00 1.87 0.29 | 0.03 0.07 0.01 | 0.00 0.00 | 2.03 2.04", "N1 | -0.97 -0.87 0.25 | 0.38 -0.40 -0.43 | 0.68 1.23 | 0.63 -0.10", "O1 | -1.13 -0.75 1.39 | 0.17 -0.25 -0.41 | 0.23 0.53 | -0.66 -0.74", "O2 | 1.60 0.37 0.95 | 0.07 0.08 -0.02 | 0.00 0.00 | -1.49 -1.49", "O3 | -0.60 1.58 -0.35 | 0.03 0.15 0.00 | 0.00 0.01 | -1.47 -1.49", "O4 | 1.23 3.58 1.30 | 0.03 0.09 0.02 | 0.00 0.00 | -1.61 -1.62", "O5 | 2.38 2.94 -0.69 | 0.07 0.08 0.05 | 0.00 0.00 | -1.61 -1.62", "Si1 | 1.32 -2.60 -1.72 | -0.55 0.38 0.50 | 0.01 0.09 | 3.28 3.31", "O6 | 1.86 -1.53 -2.69 | -0.33 0.28 0.47 | 0.00 0.01 | -1.66 -1.67", "O7 | 0.06 -3.43 -2.12 | -0.09 0.11 0.08 | 0.00 0.01 | -1.65 -1.67", "Si2 | -2.82 -0.20 2.22 | 0.37 -0.25 -0.27 | 0.04 0.04 | 3.31 3.33", "O8 | -2.35 0.86 3.26 | 0.30 -0.15 -0.30 | 0.01 0.00 | -1.66 -1.66"]}, "curves_in_HSE06": {"columns": "x | Q in u½Å | the cell's energy in eV above its own minimum, of Ga_Si–N_O(+3) | of Ga_Si–N_O(+2). Brackets mark a point that the curve leaves out, as one charge's electrons are changing their state there or before it, and a dash one that wasn't obtained.", "points": ["-0.83 | -7.45 | 2.613 | –", "-0.62 | -5.61 | 1.417 | –", "-0.42 | -3.81 | 0.621 | (3.744)", "-0.22 | -2.00 | 0.160 | 3.034", "0.00 | 0.00 | 0.000 | 2.276", "0.14 | 1.29 | 0.060 | 1.871", "0.29 | 2.58 | 0.229 | 1.506", "0.43 | 3.87 | 0.493 | 1.157", "0.57 | 5.16 | 0.842 | 0.812", "0.71 | 6.45 | 1.269 | 0.468", "0.86 | 7.74 | 1.767 | 0.158", "1.00 | 9.03 | (2.168) | 0.000", "1.15 | 10.35 | (2.615) | 0.347", "1.19 | 10.70 | – | 0.622", "1.26 | 11.34 | – | 1.461", "1.32 | 11.88 | – | 2.683"]}, "host_crystal": {"primitive_cell_Å": ["4.9192 0.0000 0.0000", "-2.4596 4.2602 0.0000", "0.0000 0.0000 5.4160"], "supercell_matrix": [[-2, 1, 0], [-2, -3, 0], [2, 1, 2]], "nearest_image_Å": 13, "means_over_directions_in_r²SCAN": {"optical_permittivity": 2.4, "static_permittivity": 4.5, "mean_longitudinal_optical_phonon_meV": 124}, "masses_of_one_band_and_valley_in_HSE06": {"electron": {"density_of_states": 0.49, "harmonic_mean": 0.49}, "hole": {"density_of_states": 4.2, "harmonic_mean": 3.0}}}, "notes_on_the_results": {"notes_with_values_in_HSE06_unless_they_name_another_method": ["This Ga_Si–N_O(+3) lies 0.24 eV above the lowest that was found at that charge, and so is metastable. The level between the two charges' lowest states is at 1.09 eV from the valence band's edge.", "In Ga_Si–N_O(+3), Ga has left its site.", "In Ga_Si–N_O(+3), N has left its site.", "The search for starts, in HSE06 or r²SCAN, met a state well under its own lowest Ga_Si–N_O(+3), at this charge or another, in which the host had rearranged further or another defect had formed. That state wasn't taken as a start.", "In Ga_Si–N_O(+2), Ga has left its site.", "Ga_Si–N_O(+2) is never the lowest charge (a negative U), by at least 0.11 eV: +3 and +1 are equal at 0.99 eV from the valence band's edge.", "In HSE06, DD-r²SCAN, HISS and r²SCAN the charge correction of Ga_Si–N_O(+3) is large or fits poorly, so the level is less sure.", "In HSE06 and r²SCAN the level stops moving along the line before it reaches the conduction band. An excited state, which an extended curve may follow, or other motions could still take it there, so this doesn't show that electrons are captured slowly.", "In HSE06, DD-r²SCAN, HISS and r²SCAN an atom moves by over 0.6 Å, so one straight vibration describes the change only roughly.", "In r²SCAN the level lies outside the gap, so one of the two charges would give up its carrier to a band.", "A level that involves a strongly relaxed state can depend on the cell. "]}, "run_times": ["HSE06 relaxation and search for lower electronic states in our DFT code, 4 runs (144 atoms): 24 to 41 s each on one H100.", "HSE06 in our DFT code: both charges' relaxations, the points of both curves, and the searches for lower electronic states (144 atoms): 222 s on one H100.", "HSE06 relaxation of the perfect supercell, and band edges in the primitive cell, in our DFT code (144 atoms): 15 s on one H200.", "HSE06 electron–phonon couplings with the band edges in our DFT code (144 atoms): 81 s on one H100.", "DD-r²SCAN in our DFT code: both charges' relaxations, the points of both curves, and the searches for lower electronic states (144 atoms): 373 s on one H100.", "DD-r²SCAN relaxation of the perfect supercell, and band edges in the primitive cell, in our DFT code (144 atoms): 14 s on one H200.", "HISS in our DFT code: both charges' relaxations, the points of both curves, and the searches for lower electronic states (144 atoms): 315 s on one H100.", "HISS relaxation of the perfect supercell, and band edges in the primitive cell, in our DFT code (144 atoms): 24 s on one H200.", "r²SCAN in our DFT code: both charges' relaxations, the points of both curves, and the searches for lower electronic states (144 atoms): 1,325 s on 32 vCPUs (Intel Xeon 6975P-C).", "r²SCAN relaxation of the perfect supercell, and band edges in the primitive cell, in our DFT code (144 atoms): 10 s on 32 vCPUs (AMD EPYC)."]}